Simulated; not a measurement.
{"molecule": "LaCp2", "what": "The cross section and rate for the ionisation of bis(cyclopentadienyl)lanthanum by electrons, with its polarisability, in the gas", "formula": "C10H10La", "ligands": {"Cp": "cyclopentadienyl"}, "about": "Each species is calculated as one molecule in vacuum, in its lowest form found. Molecules are chosen to fill series, and some have never been made.", "series": ["The ions of MCp2, in the gas", "The ions of LaX2, in the gas", "The ions of LaCpₙ, in the gas"], "method": {"structure": "The lowest form found of the neutral, a doublet, from starts that the learned potential OrbMol-v2 proposed. It was relaxed in ωB97X-D3(BJ), in PySCF.", "cross_section": "The binary-encounter-Bethe (BEB) model of Kim and Rudd (Phys. Rev. A 50, 3954), a formula with no fitted constant, on the binding and kinetic energies of Hartree–Fock orbitals from PySCF 2.15.1. Those are in def2-TZVP. The highest level is moved to ωB97M-V's vertical ionisation energy, as is any that lies above that, and the others keep Hartree–Fock's energies, which are often too deep. The rates depend strongly on those levels, so they're rougher than the peak. It's the total over all the ions that a collision gives, but leaves out excitation followed by autoionisation. Orbitals of like energies are listed together. Atoms beyond Ne have that basis uncontracted, and SBKJC core potentials, after Huo and Kim (Chem. Phys. Lett. 319, 576). Ionisation from those cores is left out.", "on_G₀W₀'s_levels": "The same sum, on ωB97X-D3(BJ)'s orbitals in that basis, with their binding energies from PySCF's G₀W₀ (density-fitted, by analytic continuation), and with no level moved. Each estimates a band of the photoelectron spectrum, without spin–orbit coupling, though beyond about 20 eV a real band often breaks up into satellites. Levels that DFT puts deeper than 40 eV only keep DFT's energies, and are marked so. A level's make-up is Löwdin's, in the free atoms' orbitals. Each spin has levels of its own, which only roughly stand for the ion's multiplets.", "dipole_and_polarisability": "ωB97M-V without its VV10 term, in PySCF, with all electrons in x2c-TZVPPall and diffuse functions. The polarisability is the electronic part alone, from the dipole in small static fields."}, "checks_against_measurements": ["On 1 measured peak cross section of a transition metal's compound, BEB on Hartree–Fock's levels is off by 0.30 Å² (2.0%), but that is too few to judge. BEB on G₀W₀'s levels is off by 9.7%.", "The rates, and the cross sections away from the peak, aren't checked.", "On 23 measured first photoelectron bands of transition metals' compounds (mostly closed shells), G₀W₀ is off by a mean of 0.25 eV (2.6%) and at most 0.7 eV, which passes the limit of 5% that was set beforehand. Their deeper levels aren't checked.", "On 16 measured polarisabilities (of hydrides, halides, three metallocenes and OsO4), ωB97M-V is off by a mean of 0.31 Å³ (3.6%), which passes the limit of 6% that was set beforehand, as do its trends. It had no case like this one, so this counts as unchecked."], "doubts": ["Some of these results are doubtful; see the notes after them."], "vertical_ionisation_energy_eV": {"ωB97M-V": 4.5, "PBE0-D3(BJ)": 4.6, "r²SCAN-D4": 4.68, "B2GP-PLYP-D3(BJ)": 4.56}, "Hartree–Fock_orbitals_[binding_eV,kinetic_eV,electrons]": [[4.4, 8.1, 1, "moved to the ionisation energy"], [8.8, 28.5, 4], [9.1, 27.5, 2], [9.4, 27.1, 2], [13.6, 27.4, 2], [14.5, 36.3, 8], [14.6, 26.1, 2], [15.1, 34.1, 8], [19.3, 25.8, 4], [20.3, 35.4, 8], [26.1, 40.2, 8], [27.3, 28.2, 2], [27.9, 26.2, 4], [32.3, 35.6, 4], [48.5, 17.0, 2], [305.8, 435.9, 20]], "BEB_cross_section_Å²": {"8 eV": 3.01, "10 eV": 4.72, "12 eV": 6.83, "15 eV": 9.45, "20 eV": 14.5, "30 eV": 21.5, "50 eV": 27.1, "70 eV": 27.9, "100 eV": 26.6, "200 eV": 20.6, "500 eV": 11.9, "1000 eV": 7.15}, "its_peak": {"eV": 66, "Å²": 27.9}, "BEB_rate_coefficient_for_Maxwellian_electrons_m³_per_s": {"kT = 2 eV": {"with_the_methods'_highest_and_lowest_ionisation_energies": [6.6e-15]}, "kT = 3 eV": {"with_the_methods'_highest_and_lowest_ionisation_energies": [2.2e-14]}, "kT = 5 eV": {"with_the_methods'_highest_and_lowest_ionisation_energies": [7.4e-14]}, "kT = 10 eV": {"with_the_methods'_highest_and_lowest_ionisation_energies": [2.5e-13]}}, "on_G₀W₀'s_levels": {"G₀W₀_levels_[binding_eV,kinetic_eV,electrons,make-up]": [[4.5, 16.6, 1, "69% La 5d, 21% La 6s"], [8.0, 30.3, 2, "93% C 2p"], [8.2, 30.0, 2, "89% C 2p"], [8.5, 29.0, 4, "86% C 2p"], [11.9, 28.7, 2, "87% C 2p"], [12.6, 37.0, 8, "79% C 2p"], [12.9, 27.9, 2, "82% C 2p"], [13.2, 34.5, 8, "71% C 2p, 25% H 1s"], [17.0, 26.1, 4, "57% C 2p, 30% H 1s"], [17.5, 36.1, 8, "48% C 2p, 25% C 2s"], [21.8, 41.6, 8, "52% C 2s, 28% C 2p"], [23.5, 30.5, 2, "73% La 5p"], [24.1, 25.6, 2, "86% La 5p"], [24.4, 23.7, 1, "91% La 5p"], [24.5, 26.9, 1, "81% La 5p"], [26.4, 36.1, 2, "56% C 2s, 22% C 2p"], [26.9, 32.3, 2, "50% C 2s, 24% C 2p"], [42.9, 17.1, 2, "95% La 5s", "DFT's"], [279.3, 435.4, 20, "99% C 1s", "DFT's"]], "BEB_cross_section_Å²": {"8 eV": 2.06, "10 eV": 4.31, "12 eV": 6.53, "15 eV": 10.7, "20 eV": 17.1, "30 eV": 25.9, "50 eV": 32.4, "70 eV": 33.0, "100 eV": 31.3, "200 eV": 24.0, "500 eV": 13.7, "1000 eV": 8.23}, "its_peak": {"eV": 64, "Å²": 33.1}, "BEB_rate_coefficient_for_Maxwellian_electrons_m³_per_s": {"kT = 2 eV": 6.2e-15, "kT = 3 eV": 2.3e-14, "kT = 5 eV": 8.3e-14, "kT = 10 eV": 3e-13}, "agreement": "Its first level, at 4.54 eV, is 1% above ωB97M-V's vertical ionisation energy. Its peak is 19% above that on Hartree–Fock's levels, and its rate at kT = 3 eV is 7% below theirs."}, "in_ωB97M-V": {"dipole_moment_D": 2.87, "mean_polarisability_Å³": "It has no value, since the dipole didn't change linearly with the field."}, "atoms_in_ωB97X-D3(BJ)_Å": "La 0.000 0.000 0.000; C 1.302 -2.410 0.314; C 1.595 -1.989 -1.008; C 0.404 -2.073 -1.776; C -0.629 -2.546 -0.933; C -0.079 -2.744 0.362; H 2.020 -2.506 1.130; H 2.572 -1.672 -1.376; H 0.305 -1.830 -2.835; H -1.659 -2.744 -1.236; H -0.611 -3.146 1.228; C 0.016 2.059 -1.822; C -0.179 2.724 -0.582; C 1.012 2.607 0.176; C 1.948 1.863 -0.583; C 1.332 1.523 -1.818; H -0.695 2.015 -2.648; H -1.079 3.267 -0.283; H 1.190 3.031 1.167; H 2.969 1.623 -0.286; H 1.801 0.975 -2.636", "notes_on_the_results": {"doubts": ["Hartree–Fock's electronic state is only partly like DFT's, so the sum on its levels is rougher than usual."]}, "run_times": ["ωB97X-D3(BJ) relaxations of a neutral species, with its vibrations, and its single points in four functionals and with spin–orbit coupling, and its ions at that structure, its Hartree–Fock orbitals and its dipole in small fields, in PySCF (21 atoms): 1,890 s on 16 vCPUs (AMD EPYC).", "ωB97X-D3(BJ) single points of a neutral and its cation, with the neutral's Hartree–Fock orbitals and G0W0 levels, in PySCF (21 atoms): 620 s on 16 vCPUs (AMD EPYC)."]}